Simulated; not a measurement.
{"formula": "CaCu2O4", "space_group": "I4_1/amd", "property": "orbital make-up of the electronic states", "method": {"name": "r²SCAN, with Löwdin's projections of the states", "program": "our DFT code", "known_error": "In our tests on 61 crystals, our DFT code and VASP agreed within 0.05 eV on a centre and 1 point on a share nine times in ten, but another choice of orbitals often changes a share by 10 to 60% of itself, and typically moves a centre by 0.1 eV, or by 0.3 for an early metal's d and 0.7 for a metal's p."}, "notes": ["Our DFT code projects the states on free atoms' orbitals, made orthogonal by Löwdin's method, and our own script averages over energy, so counts and shares are approximate.", "A shell's centre is the mean energy of the middle 80% of its filled states, over all its element's atoms, and its marks are the means around their 10% and 90% points. Its count includes its share of the bonds, so a formally empty shell has one too.", "What a shell has below the lowest energy that is counted, as in the 2s bands of N, O and F, is left out, so its count can be short.", "Energies are from the valence-band top, and states are counted down to −12 eV. A shell may have gaps between its marks, so its centre is a mean and needn't be a level. Weight in a distant band can pull a mark far out, and the centre too.", "The shares of the highest filled and the lowest empty state are means over any states that are degenerate with them. Those within 0.3 eV can differ, since a flatter band nearby can outweigh that state.", "The rest of the states lies in shells that aren't named, such as most elements' outer s, or in no orbital, as between the atoms. Most metals' empty p shells aren't projected on, so their neighbours' counts and shares take in part of that weight.", "The empty d shell of Ca is projected on for the shares, and not for the counts.", "The d shell of Ca is wide enough to take in part of the neighbours' states, so its weight in the filled states can be too high.", "The remaining notes are on the crystal's structure and ground state.", "In our tests on oxides and fluorides of Cu or Ag that is beyond divalent, the gap in r²SCAN was typically 45 to 65% narrower than HSE06's, which may itself be too wide."], "values": {"filled_shells": {"Cu 3d": {"electrons_per_atom": 9.0, "centre_eV": -2.97, "lower_mark_eV": -5.4, "upper_mark_eV": -0.9}, "O 2p": {"electrons_per_atom": 5.1, "centre_eV": -2.78, "lower_mark_eV": -5.4, "upper_mark_eV": -0.6}}, "shares_within_0.3_eV_of_the_valence_band_top_percent": {"O 2p": 61, "Cu 3d": 35, "Ca 3d": 2, "the rest": 2}, "shares_within_0.3_eV_of_the_conduction_band_bottom_percent": {"O 2p": 47, "Cu 3d": 42, "Ca 3d": 4, "the rest": 7}, "shares_of_the_highest_filled_state_percent": {"O 2p": 63, "Cu 3d": 35, "the rest": 2}, "shares_of_the_lowest_empty_state_percent": {"Cu 3d": 45, "O 2p": 41, "Ca 3d": 4, "the rest": 10}}, "structure": {"origin_choice": 2, "cell": {"a": 5.434, "c": 12.367}, "sites": [["Ca", "4a", 0, 0.75, 0.125], ["Cu", "8d", 0, 0, 0.5], ["O", "16h", 0, 0.0276, 0.2599]], "relaxed_in": "r²SCAN", "starting_structure": "a calculated one from the Materials Project"}, "ground_state": {"method": "r²SCAN", "program": "our DFT code", "energy_above_hull_meV_per_atom": 138, "magnetic_order": "none"}, "notes_on_the_results": {"notes": ["The remaining notes are on the crystal's structure and ground state.", "The crystal lies 138 meV per atom above another structure of this formula, one from the Materials Project in space group I4_1/a."]}, "run_times": {"this_property": ["Our DFT code, r²SCAN single point with density of states, 2 runs (14 atoms, 6×6×6 k-mesh, 11×11×11 k-mesh for the density of states): 14 s each on 16 vCPUs (AMD EPYC).", "Of these, the runs added for the analysis of the shells (methods run: r²SCAN) used 3.7 vCPU-minutes.", "Of these, the runs added for the analysis of the band edges (methods run: r²SCAN) used 3.7 vCPU-minutes.", "A calculation may also rest on runs that weren't added for it."]}}